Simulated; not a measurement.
{"formula": "Gd5Lu3O12", "space_group": "I2_12_12_1", "property": "electronic permittivity and Born charges", "method": {"name": "HSE06 perturbation theory, with the ions held, on the structure from r²SCAN, in its magnetic order", "program": "dft", "known_error": "In our tests of HSE06 on 15 magnetic insulators, beside four in which it gave no value or didn't finish, the electronic permittivity was typically 6% from the measured one, and no crystal's mean error was much over 10%, except in two compounds of Eu, whose values were 20 and 51% too high."}, "notes": ["The indices and the reflectance, at normal incidence, hold well below the gap and above the vibrations, and the polarisability is by Clausius and Mossotti's relation. A single permittivity is a mean over directions, and the single index and the reflectance follow from the mean electronic permittivity. The principal indices are listed lowest first, and the birefringence is their spread.", "Tensors have x along a and y in the plane of a and b, and a Born tensor is that of the atom at its site's listed position, with a row for each direction of the field. An element's sites are numbered in the structure's order.", "The structure's stability wasn't tested in HSE06.", "The remaining notes are on the crystal's structure and ground state.", "The gap in r²SCAN is typically 20 to 30% too narrow, by our tests.", "r²SCAN can choose the wrong magnetic order, or give one to a crystal that really has none."], "caution": "Some of these results are doubtful; see the notes after them.", "values": {"electronic_permittivity": 3.71, "refractive_index": 1.93, "principal_refractive_indices": [1.925, 1.926, 1.927], "birefringence": 0.001, "reflectance_below_the_gap": 0.1, "electronic_polarisability_Å3_per_formula_unit": 34.1, "electronic_permittivity_tensor": [[3.71, 0, 0], [0, 3.71, 0], [0, 0, 3.71]], "born_charges_e": [{"site": "Gd1", "mean": 3.73, "tensor": [[3.61, 0, 0], [0, 4.0, -0.42], [0, -0.37, 3.57]]}, {"site": "Gd2", "mean": 3.73, "tensor": [[3.57, 0, 0.38], [0, 3.57, 0], [0.4, 0, 4.04]]}, {"site": "Gd3", "mean": 3.72, "tensor": [[3.56, 0, -0.4], [0, 3.59, 0], [-0.43, 0, 4.01]]}, {"site": "Gd4", "mean": 3.72, "tensor": [[3.96, 0.4, 0], [0.34, 3.6, 0], [0, 0, 3.59]]}, {"site": "Gd5", "mean": 3.71, "tensor": [[4.02, -0.39, 0], [-0.35, 3.55, 0], [0, 0, 3.56]]}, {"site": "Lu1", "mean": 3.54, "tensor": [[3.37, 0, 0], [0, 3.84, 0.37], [0, 0.32, 3.41]]}, {"site": "Lu2", "mean": 3.71, "tensor": [[3.71, -0.44, 0.51], [-0.52, 3.72, 0.4], [0.43, 0.49, 3.7]]}, {"site": "O1", "mean": -2.45, "tensor": [[-2.28, -0.09, 0.25], [-0.04, -2.36, 0.24], [0.16, 0.19, -2.72]]}, {"site": "O2", "mean": -2.47, "tensor": [[-2.32, 0.08, 0.24], [0.03, -2.36, -0.21], [0.15, -0.17, -2.74]]}, {"site": "O3", "mean": -2.43, "tensor": [[-2.68, -0.13, 0.14], [-0.23, -2.28, 0.1], [0.21, 0.06, -2.33]]}, {"site": "O4", "mean": -2.48, "tensor": [[-2.74, 0.17, 0.19], [0.26, -2.32, -0.07], [0.24, -0.02, -2.38]]}, {"site": "O5", "mean": -2.46, "tensor": [[-2.36, -0.24, 0.01], [-0.21, -2.73, 0.2], [0.04, 0.3, -2.3]]}, {"site": "O6", "mean": -2.48, "tensor": [[-2.38, 0.24, 0.03], [0.19, -2.75, -0.16], [0.07, -0.26, -2.32]]}]}, "structure": {"cell": {"a": 10.626, "b": 10.629, "c": 10.655}, "sites": [["Gd", "4a", 0.0332, 0, 0.25], ["Gd", "4b", 0.25, 0.4687, 0], ["Gd", "4b", 0.25, 0.9666, 0], ["Gd", "4c", 0, 0.25, 0.0314], ["Gd", "4c", 0, 0.25, 0.5353], ["Lu", "4a", 0.5344, 0, 0.25], ["Lu", "8d", 0.2475, 0.2498, 0.7514], ["O", "8d", 0.1081, 0.3505, 0.876], ["O", "8d", 0.1137, 0.1558, 0.3782], ["O", "8d", 0.1181, 0.1088, 0.6575], ["O", "8d", 0.1226, 0.3877, 0.1541], ["O", "8d", 0.1534, 0.379, 0.6152], ["O", "8d", 0.155, 0.1223, 0.1116]], "relaxed_in": "r²SCAN", "starting_structure": "a guess, made by putting other elements into another crystal's structure, and relaxing or resizing it with learned potentials"}, "ground_state": {"method": "r²SCAN", "program": "dft", "energy_above_hull_meV_per_atom": 9, "magnetic_order": "ferrimagnetic", "kind_of_order_is_decided_in_this_method": false}, "notes_on_the_results": {"notes": ["Those differ slightly, which adds to the error of any difference between the runs, and can by itself fail a check.", "The field's k-mesh was a little too coarse. So HSE06's response is corrected by half of the change that PBEsol shows from that mesh to a converged one, since HSE06's electronic permittivity changed by about that share in our tests. Uncorrected, the mean electronic permittivity is 3.66.", "The remaining notes are on the crystal's structure and ground state.", "The magnetic order is undecided, since the lowest states are too close to rank with confidence."]}, "run_times": {"this_property": ["HSE06 single point (40 atoms, 4 k-points, spin-polarised): 85 s on 16 vCPUs (AMD EPYC).", "HSE06 DFPT permittivity and Born charges with their ground state (40 atoms, 4 k-points, spin-polarised): 38 min on 32 vCPUs (AMD EPYC).", "PBEsol single point (40 atoms, 3×3×3 k-mesh, spin-polarised): 73 s on 4 vCPUs (AMD EPYC).", "PBEsol single point (40 atoms, 72 k-points, spin-polarised): 46 s on 16 vCPUs (AMD EPYC).", "PBEsol single point with band energies, 2 runs (40 atoms, 72 k-points, spin-polarised): 52 s (bands at 12 k-points) and 99 s (bands at 38 k-points) on 16 vCPUs (AMD EPYC).", "PBEsol DFPT permittivity and Born charges with their ground state (40 atoms, 4 k-points, spin-polarised): 5.7 min on 16 vCPUs (AMD EPYC).", "PBEsol DFPT permittivity and Born charges with their ground state (40 atoms, 3×3×3 k-mesh, further k-points of its own for the field's response, spin-polarised): 3.3 min on 16 vCPUs (AMD EPYC).", "Together these used 24 vCPU-hours."]}}